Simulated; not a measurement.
{"formula": "CsGd(CO3)2", "space_group": "P-1", "property": "refractive index and optical absorption", "method": {"name": "r²SCAN by independent particles, moved to HSE06's gap, without excitons, local fields, phonons or spin–orbit coupling", "program": "dft", "known_error": "We have no test on magnets, and in our tests on 54 other crystals with direct gaps over 1.2 eV, it missed the refractive index measured below the gap by 3% on average."}, "notes": ["In a magnet one shift for all transitions is crude, and those within an ion's own shell, which colour many such crystals, are missing. r²SCAN misplaces the f levels of Gd, so the transitions from or to them are unreliable.", "The onsets share the error of HSE06's gap. In our tests on 19 crystals other than halides to which it gave over 6 eV, HSE06 missed the measured gap, mostly an edge of absorption, by 0.65 eV on average, and was usually too narrow.", "Coordinates of k are in the reciprocal axes of the conventional cell.", "The remaining notes are on the crystal's structure and ground state.", "The gap in r²SCAN is typically 20 to 30% too narrow, by our tests.", "r²SCAN can choose the wrong magnetic order, or give one to a crystal that really has none."], "caution": "The crystal's structure or ground state is in some doubt; see the notes after the results.", "values": {"refractive_index_at_long_wavelengths": 1.66, "electronic_permittivity": 2.75, "refractive_index_at_589_nm": 1.67, "refractive_index_at_589_nm_by_polarisation": {"at 28° from b": 1.65, "at 49° from a": 1.66, "at 24° from c": 1.71}, "birefringence_at_long_wavelengths": 0.057, "birefringence_at_589_nm": 0.06, "abbe_number": 72, "onset_of_direct_absorption_at_1_per_μm_eV": 6.76, "onset_above_band_gap_eV": 0.08, "onset_of_direct_absorption_at_10_per_μm_eV": 7.91, "direct_absorption_at_589_nm_per_μm": 0, "efficiency_of_an_ideal_solar_cell_0.5_μm_thick_by_direct_absorption_percent": 0.0}, "structure": {"cell": {"a": 8.457, "b": 8.775, "c": 8.808, "alpha": 98.64, "beta": 96.65, "gamma": 115.4}, "sites": [["Cs", "2i", 0.2402, 0.1888, 0.0271], ["Cs", "2i", 0.2433, 0.0301, 0.5408], ["Gd", "2i", 0.2415, 0.714, 0.0425], ["Gd", "2i", 0.2607, 0.5213, 0.5482], ["C", "2i", 0.0038, 0.7231, 0.7129], ["C", "2i", 0.0269, 0.2956, 0.7886], ["C", "2i", 0.4141, 0.5997, 0.2664], ["C", "2i", 0.4554, 0.8578, 0.7596], ["O", "2i", 0.0473, 0.6269, 0.6171], ["O", "2i", 0.065, 0.4279, 0.9009], ["O", "2i", 0.0937, 0.7989, 0.8525], ["O", "2i", 0.1056, 0.8467, 0.2059], ["O", "2i", 0.1177, 0.3056, 0.6823], ["O", "2i", 0.1352, 0.261, 0.3396], ["O", "2i", 0.2746, 0.6181, 0.2934], ["O", "2i", 0.3902, 0.7251, 0.824], ["O", "2i", 0.4448, 0.8239, 0.6109], ["O", "2i", 0.4628, 0.6252, 0.137], ["O", "2i", 0.4737, 0.9878, 0.1599], ["O", "2i", 0.495, 0.5575, 0.3726]], "relaxed_in": "r²SCAN", "starting_structure": "a calculated one from the Materials Project"}, "ground_state": {"method": "r²SCAN", "program": "dft", "energy_above_hull_meV_per_atom": 0, "magnetic_order": "ferrimagnetic", "kind_of_order_is_decided_in_this_method": false}, "notes_on_the_results": {"notes": ["Every transition is moved up by 2.23 eV, which makes the least direct gap 6.74 eV, as in HSE06. The band gap in HSE06 is 6.68 eV, and without a phonon or the flip of a spin nothing is absorbed between the two.", "The transition across r²SCAN's least direct gap, at a point near k = (0, 0.25, 0.33), is weak: its Kane energy 2|p|²/m is 0.12 eV, as a mean over polarisations. Several states lie at each end, and the Kane energy is summed over those at one end. The first transition at that point whose mean Kane energy is 1 eV or more lies 2.15 eV higher.", "Some polarisation reaches 1 per μm at 6.74 eV, and at 6.87 eV all of them do, a spread of 0.13 eV. The first polarisation lies at 5° from a and the last at 42° from a, 41° apart. In between, the strongest absorption falls back to 1.5 per μm, at 6.83 eV.", "Up to 14 eV, the mean ε₂, smoothed, has peaks of 0.30 at 7.1 eV, 0.64 at 8.1 eV and 4.1 at 9.8 eV.", "The remaining notes are on the crystal's structure and ground state.", "The magnetic order is undecided, since the lowest states are too close to rank with confidence. Its opposed Gd moments are equal, as in an antiferromagnet, and it counts as ferrimagnetic only because no symmetry relates their sites."]}, "run_times": {"this_property": ["HSE06 single point with band energies (40 atoms, 18 k-points, bands at 7 k-points, spin-polarised): 67 s on 32 vCPUs (AMD EPYC).", "r²SCAN single point with independent-particle optics, 2 runs (40 atoms, 96 k-points, spin-polarised): 3.5 min (1 k-point for the optics, 124 empty bands) and 53 min (169 empty bands) on 16 vCPUs (AMD EPYC).", "Together these used 16 vCPU-hours."]}}